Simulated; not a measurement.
{"property": "formation energy and charge levels of a defect in a 2D semiconductor or insulator", "host": "monolayer PtSe₂ (1T)", "formula": "PtSe2", "defect": "an adatom of P", "symbol": "P_ad", "series": ["Adatoms on monolayer PtSe₂, with what is put in changing", "Monolayers with P as an adatom, with the host changing"], "method": "Plane-wave PAW DFT in our DFT code, on a free-standing monolayer that repeats only in its plane, with no symmetry and no vibrations. r²SCAN+rVV10 made 118 rough relaxations in a cell of 36 sites at one k-point, from different sites, remade bonds, random moves and net spins, and from the lowest neutral shapes among 120 relaxations in a learned potential. The search had no starts from the learned potential PET-MAD. In 3,051 other cases its starts gave a neutral form over 0.1 eV (4% of a typical gap) below the other first starts' in 1.0%, and such a form of another defect in 2.4%. That test covered only neutral states. r²SCAN+rVV10 relaxed the lowest few at each charge in the main cell of 75 sites at Γ, and HSE06, which has no dispersion here, relaxed the lowest few of those, and each charge's shape at the next. r²SCAN+rVV10 also tried HSE06's lowest. rev-vdW-DF2 relaxed only r²SCAN+rVV10's lowest, or failing that HSE06's. Each of these three functionals has its own lattice, which is held. Forces were brought under 0.025 eV/Å. The charges from −2 to +2 were tried. The screened hybrid is a single point on HSE06's structure. It is r²SCAN with a share of exact exchange that follows the sheet's calculated screening, from 6% at short range to 100% at long range. Spin–orbit coupling is only in the values that name it, which are single points with any moment along the normal. Each listed charge's lowest state in the main cell was tested by our DFT code's search for lower electronic states. A charged cell is corrected to a lone defect by our own form of the dielectric-slab correction (after Komsa and others, Phys. Rev. X 4, 031044), with r²SCAN+rVV10's static polarisabilities and the far atoms' potentials.", "lab_check_and_known_error": "This kind missed its lab check for levels, sites and ionisation energies, and passed it for the type of doping. The levels were measured by tunnelling in Mo and W dichalcogenides on substrates, while these sheets are free, and are themselves uncertain by 0.1 to 0.35 eV. With spin–orbit shifts added, HSE06's one-electron levels missed 21 measured depths by 0.30 eV on average (14% of the gap, against a mark of 10%), mostly by being shallower, and ordered 87% of clearly different pairs rightly. Its charge transition levels missed 12 by 0.29 eV (15%), the screened hybrid's by 0.27 (14%), and both ordered only 55% rightly. HSE06 had the measured type of doping in 24 of 26 cases, and the site, shape or spin in 10 of 14, some of them measured on thicker crystals, and two hosts' ionisation energies missed by 3% on average. Before doubtful measurements were set aside those were 25 of 29, 10 of 15 and, for three hosts, 6%. No formation energy was checked against a measurement. In r²SCAN+rVV10, and mostly in Mo and W dichalcogenides, a cell about twice as large moved formation energies and levels by 0.02 eV on average (under 1% of the mean energy or gap), though a shallow carrier's can move by 0.2. In that functional VASP repeated 49 formation energies to 0.02 eV on average (0.7% of their mean size), and 99 levels to under 0.01 eV (0.3% of the gap). In 59 cases from across this kind, a search with three times the starts found an HSE06 state that was over 0.1 eV lower (4% of a typical gap) at 10 of 195 charges, by up to 0.85 eV, though at none in a Mo or W dichalcogenide.", "definitions": "A defect counts as named while its guests stay near their sites and no other atom leaves its own by most of a bond. Other defects of the same atoms, such as swaps, weren't searched in full. Charge transition levels are thermodynamic, between the lowest shapes and spins found at each charge, and include the weakly screened energy of charging a sheet in vacuum. Of the band gaps, only the screened hybrid's and G₀W₀'s have that energy too, so a level just beyond another method's edge (a negative depth) can be inside a free sheet's gap. The screened hybrid's depths can be a few tenths of an eV too large, as its gap is mostly wider than G₀W₀'s and lacks spin–orbit coupling. A substrate or a dielectric would narrow the gap, and make donors and acceptors shallower. A carrier spreads over the cell if its mean weight on the outer half of the atoms is over 60% of that on all. A charge that is only such a carrier isn't counted, and a method that doesn't hold a charge has no value for its levels. A defect that is positive at mid-gap acts as a donor, and one that is negative as an acceptor, while a neutral one may still be a deep trap. There two charges are given where a level lies within 0.1 eV, and a neutral defect's spread carrier counts as given up. The screening length is 2π times the in-plane polarisability. One-electron levels are Kohn–Sham eigenvalues above that method's valence band, aligned by the far atoms with no charge correction. They're among the ten bands on either side of the last filled one, less those that spread over the cell. Without spin or spin–orbit coupling each holds two electrons. HSE06's solid reservoirs have r²SCAN+rVV10's cells, which are scaled to its own minimum unless they hold layers, chains or molecules. In a limit that is rich in one of the host's elements, the monolayer sets the other's, and no further compound is considered. A method in which the monolayer is unstable against its elements has no such limits. Heights count from the bent sheet, and nearest atoms are in Å from the defect's middle, with z along the normal. Moments are Hirshfeld's. A small v is a vacancy.", "notes": ["HSE06 suits metals poorly, so its formation energies that rest on metallic Pt are less sure, though the levels don't rest on that. In HSE06, r²SCAN+rVV10 and rev-vdW-DF2 that metal has a cohesion of about 4.9, 6.1 and 5.9 eV an atom.", "In HSE06 and r²SCAN+rVV10 neutral P_ad is metastable, since the same atoms are lower as another defect, which is described at the end. No barrier between them was calculated, and no other neutral value is of that form.", "In r²SCAN+rVV10 the level to the charge +2 lies well inside the valence band, and isn't listed.", "At the charge -2, r²SCAN+rVV10 didn't hold a further electron at the defect."], "host_values": {"lattice_constants_Å": {"HSE06": [3.692], "r²SCAN+rVV10": [3.684], "rev-vdW-DF2": [3.719]}, "bonds_in_HSE06_Å": {"Pt–Se": [2.5]}, "band_gap_eV": {"HSE06": 1.98, "screened hybrid": 2.47, "r²SCAN+rVV10": 1.57, "rev-vdW-DF2": 1.3, "r²SCAN+rVV10 with spin–orbit coupling": 1.4, "G₀W₀ from r²SCAN, on HSE06's structure": 2.35}, "valence_band_from_the_vacuum_eV": {"HSE06": -6.13, "screened hybrid": -6.44, "r²SCAN+rVV10": -5.95, "rev-vdW-DF2": -5.86, "r²SCAN+rVV10 with spin–orbit coupling": -5.75}, "static_screening_length_in_r²SCAN+rVV10_Å": 45.9, "formation_energy_eV_per_formula_unit": {"HSE06": -1.55, "r²SCAN+rVV10": -1.06, "rev-vdW-DF2": -0.88}}, "formation_energy_when_neutral_eV": {"caution": "Some of these results are doubtful; see the notes after them.", "from black P": {"HSE06": 1.17, "r²SCAN+rVV10": 1.12, "rev-vdW-DF2": 1.04}, "notes_on_the_results": {"caution": ["The defect overlaps its images, so this value depends on the cell's size. In r²SCAN+rVV10 it moves by +0.12 eV from Γ to the zone's boundary. In HSE06 the neutral adatom has moved one of the sheet's atoms 1.6 Å off its site, so this isn't a plain adatom's value. At the charge 0 the same atoms were 0.6 eV lower as another defect, in HSE06, which isn't counted."]}}, "energy_released_as_the_free_neutral_atom_joins_the_sheet_eV": {"HSE06": 2.17, "r²SCAN+rVV10": 2.43, "rev-vdW-DF2": 2.61}, "charge_with_the_Fermi_level_at_mid_gap": {"HSE06": "0 or -1", "screened hybrid": "0", "r²SCAN+rVV10": "0 or -1", "rev-vdW-DF2": "0 or -1"}, "charges_stable_within_the_gap": {"HSE06": [1, 0, -1], "screened hybrid": [1, 0, -1]}, "charge_transition_levels": [{"transition": "(+1/0)", "caution": "Some of these results are doubtful; see the notes after them.", "from_the_vacuum_eV": {"HSE06": -5.96, "screened hybrid": -6.04, "r²SCAN+rVV10": -6.03, "rev-vdW-DF2": -6.0}, "above_the_valence_band_eV": {"HSE06": 0.18, "screened hybrid": 0.4, "r²SCAN+rVV10": -0.08, "rev-vdW-DF2": -0.14}, "below_the_conduction_band_eV": {"HSE06": 1.8, "screened hybrid": 2.07, "r²SCAN+rVV10": 1.65, "rev-vdW-DF2": 1.45}, "notes_on_the_results": {"caution": ["In HSE06 the neutral adatom has moved one of the sheet's atoms 1.6 Å off its site, so this isn't a plain adatom's value. At the charge +1 the same atoms were 0.4 eV lower as another defect, in HSE06, which isn't counted. At the charge 0 the same atoms were 0.6 eV lower as another defect, in HSE06, which isn't counted."]}}, {"transition": "(0/-1)", "caution": "Some of these results are doubtful; see the notes after them.", "from_the_vacuum_eV": {"HSE06": -5.09, "screened hybrid": -5.09, "r²SCAN+rVV10": -5.08, "rev-vdW-DF2": -5.15, "r²SCAN+rVV10 with spin–orbit coupling": -5.06}, "above_the_valence_band_eV": {"HSE06": 1.05, "screened hybrid": 1.36, "r²SCAN+rVV10": 0.87, "rev-vdW-DF2": 0.71, "r²SCAN+rVV10 with spin–orbit coupling": 0.69}, "below_the_conduction_band_eV": {"HSE06": 0.93, "screened hybrid": 1.12, "r²SCAN+rVV10": 0.7, "rev-vdW-DF2": 0.59, "r²SCAN+rVV10 with spin–orbit coupling": 0.71}, "notes_on_the_results": {"caution": ["In HSE06 the neutral adatom has moved one of the sheet's atoms 1.6 Å off its site, so this isn't a plain adatom's value. At the charge 0 the same atoms were 0.6 eV lower as another defect, in HSE06, which isn't counted. At the charge -1 the same atoms were 0.9 eV lower as another defect, in r²SCAN+rVV10's rough search, which isn't counted."]}}], "agreement_of_the_methods": "HSE06, r²SCAN+rVV10 and rev-vdW-DF2 agree on the sign of the formation energy from the elements, and span 0.13 eV, or 11% of the largest. HSE06, screened hybrid, r²SCAN+rVV10 and rev-vdW-DF2 agree on its charge at mid-gap, though a level lies close to there. From the vacuum, the 4 functionals' (+1/0) levels span 0.08 eV, or 4% of HSE06's gap. From the vacuum, the 4 functionals' (0/-1) levels span 0.07 eV, or 4% of HSE06's gap.", "states": [{"charge": 1, "method": "HSE06", "net_spin_μB": 0, "structure": "One Se lies 1.14 Å outwards and 0.87 Å sideways from a site of Se, with 1 P at 2.15 Å and 1 Pt at 2.56 Å. From it, that site's other neighbours are 2 Pt at 3.73 and 3.82 Å. One P lies 0.10 Å inwards and 0.88 Å sideways from a site of Se, with 2 Se at 2.15 and 2.32 Å and 2 Pt at 2.27 and 2.31 Å. Of the host's atoms, these have drawn apart: Pt–Se from 2.50 to 3.39 Å. The sheet bends by 0.2 Å across the cell.", "Bader_charges_e": ["Se -0.19", "P +0.47"], "one_electron_levels_in_the_gap_eV": {"HSE06": ["1.93: empty, 61% on Se, 37% on Pt"]}, "charge_correction_eV": 0.74, "nearest_atoms": ["Se -0.06 -0.86 2.56", "P 0.06 0.86 1.27", "Pt -1.73 1.14 -0.10", "Pt 2.02 1.19 0.10", "Se -1.06 2.83 1.76", "Pt 0.14 -2.23 0.41", "Se 0.22 2.23 -1.35", "Se 1.89 -1.06 -0.96", "Se -1.57 -1.10 -1.09", "Se -1.80 -3.34 1.47", "Se 2.19 3.34 1.33", "Se 2.06 -3.33 1.53", "Pt 0.25 4.27 0.10", "Se -3.51 0.06 1.26", "Se 3.84 0.08 1.43"], "next_states_found": [{"higher_by_eV": {"HSE06": 0.22}, "net_spin_μB": 0, "structure": "One P lies 0.83 Å beyond the sheet's outer plane of atoms, in a hollow, with 2 Se at 2.28 and 2.30 Å and 1 Pt at 2.30 Å. Of the host's atoms, these have drawn apart: Pt–Se from 2.50 to 3.08 Å and Pt–Se from 2.50 to 3.57 Å. The sheet bends by 0.3 Å across the cell."}]}, {"charge": 0, "method": "HSE06", "net_spin_μB": 1, "structure": "One Se lies 1.14 Å outwards and 1.07 Å sideways from a site of Se, with 1 P at 2.13 Å and 1 Pt at 2.53 Å. From it, that site's other neighbours are 2 Pt at 3.79 Å. One P lies 0.73 Å sideways from a site of Se, with 1 Se at 2.13 Å and 2 Pt at 2.30 Å. The sheet bends by 0.2 Å across the cell.", "largest_moments_μB": ["P 0.46", "Se 0.07", "Pt 0.06", "Pt 0.05", "Pt 0.05"], "Bader_charges_e": ["Se -0.25", "P +0.40"], "one_electron_levels_in_the_gap_eV": {"HSE06": ["0.14: up, filled, 60% on Se, 21% on P, 19% on Pt", "1.27: down, empty, 42% on Se, 32% on P, 27% on Pt"], "r²SCAN+rVV10 with spin–orbit coupling": ["0.68: empty"]}, "nearest_atoms": ["Se 0.00 -0.90 2.60", "P 0.00 0.90 1.46", "Pt 1.84 1.32 0.14", "Pt -1.84 1.32 0.14", "Pt 0.00 -2.12 0.39", "Se -1.74 -0.91 -0.97", "Se 1.73 -0.91 -0.97", "Se 0.00 2.34 -1.24", "Se 1.94 -3.21 1.49", "Se 1.87 3.51 1.34", "Se -1.94 -3.21 1.49", "Se -1.87 3.51 1.34", "Se 3.69 0.22 1.44", "Se -3.69 0.22 1.44"]}, {"charge": -1, "method": "HSE06", "net_spin_μB": 0, "structure": "One Se lies 1.01 Å outwards and 1.05 Å sideways from a site of Se, with 1 P at 2.17 Å and 1 Pt at 2.47 Å. From it, that site's other neighbours are 2 Pt at 3.67 Å. One P lies 0.22 Å outwards and 0.96 Å sideways from a site of Se, with 1 Se at 2.17 Å and 2 Pt at 2.35 Å. The sheet bends by 0.2 Å across the cell.", "Bader_charges_e": ["Se -0.30", "P +0.31"], "one_electron_levels_in_the_gap_eV": {"HSE06": ["0.22: filled, 76% on Se, 18% on Pt, 7% on P", "0.30: filled, 55% on Se, 24% on P, 21% on Pt"], "r²SCAN+rVV10 with spin–orbit coupling": ["0.11 (×2): filled", "0.19 (×2): filled"]}, "charge_correction_eV": 0.76, "nearest_atoms": ["Se 0.00 -1.00 2.48", "P 0.00 1.00 1.66", "Pt -1.82 1.19 0.17", "Pt 1.82 1.19 0.17", "Pt 0.00 -2.29 0.38", "Se -1.71 -1.03 -0.93", "Se 1.71 -1.03 -0.93", "Se -1.88 3.38 1.34", "Se 1.88 3.38 1.34", "Se 0.00 2.20 -1.20", "Se -1.93 -3.35 1.49", "Se 1.93 -3.35 1.49", "Se -3.68 0.09 1.45", "Se 3.68 0.09 1.45", "Pt 0.00 4.37 0.02"]}], "lowest_neutral_shapes_of_the_search": [{"method": "r²SCAN+rVV10, roughly, in the small cell", "above_the_lowest_eV": 0.0, "net_spin_μB": 1, "structure": "One Se lies 1.13 Å outwards and 1.05 Å sideways from a site of Se, with 1 P at 2.13 Å and 1 Pt at 2.55 Å. From it, that site's other neighbours are 2 Pt at 3.78 and 3.81 Å. One P lies 0.72 Å sideways from a site of Se, with 1 Se at 2.13 Å and 2 Pt at 2.29 Å."}, {"method": "r²SCAN+rVV10, roughly, in the small cell", "above_the_lowest_eV": 0.43, "net_spin_μB": 1, "structure": "One P lies 0.94 Å beyond the sheet's outer plane of atoms, bridging two atoms, with 1 Se at 2.21 Å and 1 Pt at 2.29 Å. Of the host's atoms, these have drawn apart: Pt–Se from 2.51 to 3.48 Å."}, {"method": "r²SCAN+rVV10, roughly, in the small cell", "above_the_lowest_eV": 1.35, "net_spin_μB": 1, "structure": "One P lies 2.12 Å beyond the sheet's outer plane of atoms, in line with a site of Se along the normal, with 1 Se at 2.15 Å."}, {"method": "r²SCAN+rVV10, roughly, in the small cell", "above_the_lowest_eV": 1.46, "net_spin_μB": 1, "structure": "One P lies 1.68 Å beyond the sheet's outer plane of atoms, bridging two atoms, with 2 Se at 2.28 and 2.34 Å."}], "the_same_neutral_atoms_as_another_defect": {"lower_by_eV": {"HSE06": 0.61, "r²SCAN+rVV10": 0.67}, "method": "HSE06", "net_spin_μB": 1, "structure": "One Se lies 1.85 Å outwards and 0.13 Å sideways from a site of Se, with 1 P at 2.12 Å. From it, that site's other neighbours are 3 Pt at 3.70 and 3.85 (×2) Å. One P lies 0.26 Å inwards and 0.07 Å sideways from a site of Se, with 1 Se at 2.12 Å and 3 Pt at 2.34 (×2) and 2.41 Å."}, "run_times": ["r²SCAN+rVV10 single point in our DFT code (36 atoms): 16 s on 4 vCPUs (AMD EPYC).", "r²SCAN+rVV10 rough relaxations of the search, up to eight in turn, in our DFT code, 23 runs (37 atoms): 68 to 1,473 s each on 4 vCPUs (AMD EPYC 9755).", "relaxations with a learned potential, and not DFT (37 atoms): 6 s on one shared H100.", "r²SCAN+rVV10 single point in our DFT code, 5 runs (75 to 76 atoms): 33 to 170 s each on 16 vCPUs (AMD EPYC, AMD EPYC 9755).", "r²SCAN+rVV10 relaxation in our DFT code, 13 runs (76 atoms): 127 to 693 s each on 16 vCPUs (AMD EPYC 9755).", "HSE06 single point in our DFT code (75 atoms): 15 s on one H200.", "HSE06 relaxation in our DFT code, 10 runs (76 atoms): 11 to 25 s each on one H100.", "r²SCAN+rVV10 search for a lower electronic state in our DFT code, 4 runs (76 atoms): 281 to 371 s each on 16 vCPUs (AMD EPYC 9755, Intel Xeon 6975P-C).", "HSE06 search for a lower electronic state in our DFT code, 4 runs (76 atoms): 28 to 41 s each on one H100.", "screened hybrid single point in our DFT code (75 atoms): 23 s on one H200.", "screened hybrid single point with a search for a lower electronic state in our DFT code, 3 runs (76 atoms): 41 to 88 s each on one H100.", "rev-vdW-DF2 single point in our DFT code (75 atoms): 21 s on 16 vCPUs (AMD EPYC).", "rev-vdW-DF2 relaxation with a search for a lower electronic state in our DFT code, 3 runs (76 atoms): 67 to 207 s each on 16 vCPUs (AMD EPYC 9755, Intel Xeon 6975P-C).", "r²SCAN+rVV10 spin–orbit single point in our DFT code (75 atoms): 12 s on one H100.", "r²SCAN+rVV10 spin–orbit single point with a search for a lower electronic state in our DFT code, 3 runs (76 atoms): 18 to 34 s each on one H100."]}